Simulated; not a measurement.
{"formula": "V3NiIr2", "space_group": "Cmmm", "property": "Bader charges", "method": {"name": "r²SCAN, with Bader's analysis of the density", "program": "our DFT code", "known_error": "In our tests on over 100 crystals, our DFT code's and VASP's mean charges of an element differed by 0.01 e in the median, and by about 0.3 e at most, in perchlorates, where our DFT code's match a calculation with all the electrons."}, "notes": ["Sites are numbered by element in the order of the structure's list, and are given only where an element's atoms differ by 0.05 e or more.", "A Bader charge is not an oxidation state: in a salt it's usually smaller, and in an alloy it also counts how the atoms share the space.", "Our own script averages the atoms' charges, and gives any maximum of the density on a bond between two like atoms of a non-metal or metalloid to those atoms.", "Electrons between the atoms, as in an electride, count as an atom's unless the density has a maximum there.", "The values leave out spin–orbit coupling."], "caution": "The crystal's structure or ground state is in some doubt; see the notes after the results.", "structure": {"cell": {"a": 3.776, "b": 11.245, "c": 3.679}, "sites": [["V", "2a", 0, 0, 0], ["V", "4i", 0, 0.3373, 0], ["Ni", "2c", 0.5, 0, 0.5], ["Ir", "4j", 0, 0.1616, 0.5]], "relaxed_in": "r²SCAN", "starting_structure": "a calculated one from the Alexandria database"}, "values": {"mean_charges_e": {"V": 1.06, "Ni": -0.51, "Ir": -1.34}, "charges_of_unlike_sites_e": {"V1": 1.02, "V2": 1.09}, "mean_basin_volumes_Å3": {"V": 9.5, "Ni": 12.3, "Ir": 18.7}}, "ground_state": {"method": "r²SCAN", "program": "our DFT code", "energy_above_hull_meV_per_atom": 48, "magnetic_order": "antiferromagnetic"}, "notes_on_the_results": {"notes": ["The remaining notes are on the crystal's structure and ground state.", "DFT often gives a metal weak moments that the real one lacks, so this one's may not be real."]}, "run_times": {"this_property": ["Our DFT code, r²SCAN single point with Bader charges (6 atoms, 1,200 k-points, spin-polarised): 3.1 min on 4 vCPUs (AMD EPYC)."]}}